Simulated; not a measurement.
{"formula": "Ca8Bi5Te", "space_group": "I-4", "property": "electric field gradients and quadrupole couplings", "method": {"name": "r²SCAN+rVV10", "program": "dft", "known_error": "In our tests on 74 crystals, 83 quadrupole couplings of various elements lay typically 10% from the measured ones, and within 25% four times in five, though small ones can be far off."}, "notes": ["The gradients are for atoms at rest. Vzz is the tensor's principal value of largest size. A coupling is the size of eQVzz/h, for the isotope's tabulated quadrupole moment Q (Stone, IAEA, INDC(NDS)-0833, 2021, and for Bi arXiv:2503.19488). A site's number counts its element's sites in the structure's order. The gradients are calculated with harder PAW data than usual, which can change the gradients at elements other than Bi by about a tenth.", "Spin–orbit coupling is left out, which can move the gradients at and beside Bi and Te. In our tests it moved some heavy elements' by next to nothing, and Bi's in Bi₂Se₃ by over half."], "caution": "Some of these results are doubtful; see the notes after them.", "values": {"sites": {"Ca1": {"Vzz_1e21_V_per_m2": 0.99, "asymmetry": 0.67, "isotope": "43Ca", "quadrupole_coupling_size_MHz": 0.975, "highest_NQR_line_MHz": 0.199}, "Ca2": {"Vzz_1e21_V_per_m2": 0.96, "asymmetry": 0.51, "isotope": "43Ca", "quadrupole_coupling_size_MHz": 0.948, "highest_NQR_line_MHz": 0.198}, "Bi1": {"Vzz_1e21_V_per_m2": 6.23, "asymmetry": 0.0, "Vzz_axis": "along c", "isotope": "209Bi", "quadrupole_coupling_size_MHz": 63.5, "highest_NQR_line_MHz": 10.6}, "Bi2": {"Vzz_1e21_V_per_m2": 15.6, "asymmetry": 0.41, "Vzz_axis": "at 67° to its shortest bond (to Ca)", "isotope": "209Bi", "quadrupole_coupling_size_MHz": 159, "highest_NQR_line_MHz": 26.1}, "Te": {"Vzz_1e21_V_per_m2": 4.94, "asymmetry": 0.0}}}, "structure": {"cell": {"a": 9.56, "c": 9.586}, "sites": [["Ca", "8g", 0.0719, 0.176, 0.3002], ["Ca", "8g", 0.076, 0.3236, 0.945], ["Bi", "2a", 0, 0, 0], ["Bi", "8g", 0.1271, 0.2514, 0.6225], ["Te", "2c", 0, 0.5, 0.25]], "relaxed_in": "r²SCAN+rVV10", "starting_structure": "a calculated one from the Alexandria database"}, "ground_state": {"method": "r²SCAN+rVV10", "program": "dft", "energy_above_hull_meV_per_atom": 0, "magnetic_order": "none"}, "notes_on_the_results": {"notes": ["At Bi1, a coarser mesh of k-points changes the gradient by 8%.", "By Löwdin's projections, Bi1's p orbital along the axis of Vzz holds 1.37 electrons, and the two across it 1.38 each on average; Bi2's p orbital along the axis of Vzz holds 1.36 electrons, and the two across it 1.41 each on average. These counts move charge from anions to cations, so they compare only between sites with like neighbours, and to about 0.03 electron. In our tests an imbalance of under 0.2 electron followed the gradient poorly.", "At Ca1, Ca2 and Te, a coarser mesh of k-points may change the gradient by up to a quarter, or by 0.04 × 10²¹ V/m² where it is small.", "The remaining notes are on the crystal's structure and ground state.", "The ground state's Fermi level lies about 0.5 eV below a gap of about 1.3 eV, with 1 hole between them for every 14 atoms.", "Spin–orbit coupling takes the ground state's density of states at the Fermi level from 0.44 to 0.31 per eV per atom."]}, "run_times": {"this_property": ["r²SCAN+rVV10 single point with electric field gradients, 2 runs (14 atoms, 800 eV cutoff): 48 s (6×6×6 k-mesh) and 1.7 min (500 k-points) on 16 vCPUs (AMD EPYC).", "r²SCAN+rVV10 single point (14 atoms, 6×6×6 k-mesh): 28 s on 16 vCPUs (AMD EPYC).", "Together these used 48 vCPU-minutes."]}}